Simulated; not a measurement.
{"formula": "ScIn2VO6", "space_group": "R3", "property": "magnetic ordering temperature, exchange couplings and magnons", "method": {"name": "r²SCAN+U (U = 1 eV on V) fit to collinear orders' energies, with a classical Monte Carlo", "program": "Our DFT code and UppASD 6.0.2", "known_error": "On oxides and fluorides with a U it was mostly too low, and came within a quarter of the measured ordering temperature for 7 of 9 in our first test but only 1 of 11 in a second, where it gave 0.1 to 2 times the measured one, and it was far too high for a ferromagnetic iodide."}, "notes": ["These values belong to the calculated collinear order, which may well not be the real one, and another order would have others.", "The couplings are from the energies of collinear orders, with the relaxed crystal held. 14 runs were made, in cells of up to 40 atoms. The k-meshes have 24 to 49 points.", "The model leaves out anisotropy, which can hold a collinear order against a small gain.", "The Curie–Weiss temperature is much rougher than an ordering temperature, and can have the wrong sign where couplings compete.", "A coupling's neighbours are the number of such pairs that an atom of its first site has, on average.", "With the same couplings, quantum spins S would have mean-field and Curie–Weiss temperatures (S + 1)/S times as large as these classical ones.", "With a U the couplings and magnons may still be too strong. Classical spins order too low, which can hide that in the temperature.", "The remaining notes are on the crystal's structure and ground state.", "In our tests on oxides, the gap in r²SCAN with a U missed measured ones by 0.5 eV on average, and was about as often too wide as too narrow.", "r²SCAN+U can choose the wrong magnetic order, or give one to a crystal that really has none."], "caution": "Some of these results are doubtful; see the notes after them.", "structure": {"cell": {"a": 5.355, "c": 14.255}, "sites": [["Sc", "3a", 0, 0, 0], ["In", "3a", 0, 0, 0.2131], ["In", "3a", 0, 0, 0.7173], ["V", "3a", 0, 0, 0.5044], ["O", "9b", 0.015, 0.3774, 0.7698], ["O", "9b", 0.0203, 0.7165, 0.6004]], "relaxed_in": "r²SCAN+U (U = 1 eV on V)", "starting_structure": "a calculated one from the Alexandria database"}, "values": {"neel_temperature_K": null, "mean_field_temperature_K": null, "curie_weiss_temperature_K": -3.5, "model_keeps_the_order": false, "magnon_bandwidth_meV": null, "mean_spins_with_what_they_induce_μB": {"V": 2.0}, "chief_couplings": [{"pair": "V–V", "distance_Å": 5.35, "neighbours": 6, "spins": "67% opposed", "J_meV": -0.23}, {"pair": "V–V", "distance_Å": 5.67, "neighbours": 6, "spins": "67% opposed", "J_meV": 0.04}, {"pair": "V–V", "distance_Å": 7.8, "neighbours": 6, "spins": "parallel", "J_meV": 0.04}]}, "ground_state": {"method": "r²SCAN+U", "program": "our DFT code", "energy_above_hull_meV_per_atom": 54, "magnetic_order": "antiferromagnetic"}, "repeats": [{"of": "a fit to the energies of spin orders", "report": ["Where the record gives no value, any figure that this repeat has for it isn't a value either.", "Exchange couplings from the energies of collinear orders, by VASP with r²SCAN+U, with the relaxed crystal held. 14 runs were made, in cells of up to 40 atoms. The k-meshes have 12 to 25 points.", "They are fitted to E = −Σ J e·e over pairs of unit vectors, so a positive J favours parallel spins. There are 4 couplings, out to 9.3 Å, which take in those of longer bonds. Of those, 1 is too small to tell from none, and taken as none. The fit misses the energies by 0.01 meV per spin, over a range of 1.2. The spins are V 2.0 μB, by the orders' net moments.", "The chief couplings in meV, each with the first atom's number of such neighbours and how their spins lie: V–V −0.23 (6 at 5.35 Å, 67% opposed), +0.03 (6 at 5.67 Å, 67% opposed), +0.04 (6 at 7.80 Å, parallel).", "All of one atom's couplings add up to: V +0.63 meV. In such a sum each counts as positive where it favours this order. In the model, parallel spins lie 0.82 meV per spin above this order, with the structure held. A ground state's lead needn't agree, since there parallel spins relax a structure of their own.", "Cooled in UppASD, the model ends in a spiral or canted state, 0.04 meV per spin below this order. That gain is 11.6% of the cooled state's energy. In that state the V–V pairs at 5.35 Å that are parallel in this order have a mean cosine of −0.14, and the V–V pairs at 5.35 Å that are opposed in this order have a mean cosine of −0.65.", "In a classical Monte Carlo (UppASD) the cooled state orders at 0.92 K, against 2.7 K in mean field. Since that state isn't the ground state's order, neither figure counts as a value. The Curie–Weiss temperature is −3.9 K for these classical spins, and would be (S + 1)/S times that for quantum spins S with the same magnons."], "run_times": {"this_calculation": ["UppASD, classical Heisenberg Monte Carlo temperature scan with the model's ground state (2 spins and 18 couplings per cell, supercells of some thousands of spins): 45 s on 16 vCPUs (AMD EPYC)."]}}], "notes_on_the_results": {"notes": ["They are fitted to E = −Σ J e·e over pairs of unit vectors, so a positive J favours parallel spins. There are 4 couplings, out to 9.3 Å, which take in those of longer bonds. Of the couplings, 1 is too small to tell from none, and taken as none. The fit misses the energies by 0.00 meV per spin, where those energies span 1.2 meV per spin.", "All of one atom's couplings add up to: V +0.62 meV. In such a sum each counts as positive where it favours this order. In the model, parallel spins lie 0.76 meV per spin above this order, with the structure held.", "Cooled in UppASD, the model ends in a spiral or canted state, 0.04 meV per spin below this order. That gain is 10.8% of the cooled state's energy. In that state the V–V pairs at 5.35 Å that are parallel in this order have a mean cosine of −0.14, and the V–V pairs at 5.35 Å that are opposed in this order have a mean cosine of −0.65.", "In a classical Monte Carlo (UppASD) the cooled state orders at 0.89 K, against 2.7 K in mean field. Since that state isn't the collinear order that was calculated, neither of its temperatures is given as a value."]}, "run_times": {"this_property": ["Our DFT code, r²SCAN+U single point, 12 runs (spin-polarised): from 11 s (20 atoms, 36 k-points) to 41 s (40 atoms, 3×3×3 k-mesh) on 16 vCPUs (AMD EPYC), summing to 5.8 min.", "Our DFT code, r²SCAN+U single point, 2 runs (20 atoms, 49 k-points, spin-polarised): 18 to 28 s each on 4 vCPUs.", "UppASD, classical Heisenberg Monte Carlo temperature scan with the model's ground state (2 spins and 18 couplings per cell, supercells of some thousands of spins): 48 s on 16 vCPUs (AMD EPYC).", "Together these used 1.8 vCPU-hours."]}}